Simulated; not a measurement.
{"formula": "Mn4(P4O13)(PO4)(P2O7)", "space_group": "P-1", "property": "band gap and magnetic moments under pressure", "method": {"name": "r²SCAN+U (U = 1.7 eV on Mn), from cells of slightly less and more volume with the shape and atoms relaxed, at 0 K", "program": "dft", "known_error": "In our tests of r²SCAN on nine mostly stiff crystals without moments, the gap's dE/d ln V was on average 1.0 eV from the measured one and its dE/dP 7 meV per GPa, though a soft crystal's error per GPa can be many times that, and those tests say nothing of a magnet's slopes."}, "notes": ["The remaining notes are on the crystal's structure and ground state.", "In our tests on oxides, the gap in r²SCAN with a U missed measured ones by 0.5 eV on average, and was about as often too wide as too narrow.", "r²SCAN+U can choose the wrong magnetic order, or give one to a crystal that really has none."], "caution": "Some of these results are doubtful; see the notes after them.", "structure": {"cell": {"a": 10.01, "b": 10.479, "c": 10.591, "alpha": 110.22, "beta": 110.37, "gamma": 106.46}, "sites": [["Mn", "2i", 0.0002, 0.3881, 0.2423], ["Mn", "2i", 0.0142, 0.1617, 0.3912], ["Mn", "2i", 0.4904, 0.1163, 0.4243], ["Mn", "2i", 0.4996, 0.3259, 0.917], ["P", "2i", 0.2282, 0.681, 0.61], ["P", "2i", 0.2358, 0.48, 0.742], ["P", "2i", 0.2598, 0.0619, 0.5551], ["P", "2i", 0.2416, 0.1087, 0.9695], ["P", "2i", 0.2813, 0.2999, 0.2727], ["P", "2i", 0.3053, 0.8895, 0.0625], ["P", "2i", 0.2973, 0.5628, 0.2343], ["O", "2i", 0.0889, -0.01, 0.8236], ["O", "2i", 0.1184, 0.7213, 0.6767], ["O", "2i", 0.1367, 0.5316, 0.811], ["O", "2i", 0.1148, 0.4706, 0.1618], ["O", "2i", 0.1235, 0.7869, 0.9505], ["O", "2i", 0.1474, 0.3082, 0.3099], ["O", "2i", 0.1554, 0.9382, 0.568], ["O", "2i", 0.1252, 0.5655, 0.4401], ["O", "2i", 0.162, 0.0869, 0.425], ["O", "2i", 0.1394, 0.3267, 0.5992], ["O", "2i", 0.1884, 0.173, 0.0943], ["O", "2i", 0.3083, 0.6042, 0.6978], ["O", "2i", 0.3598, 0.2155, 0.7059], ["O", "2i", 0.329, 0.9517, 0.2251], ["O", "2i", 0.3464, 0.0347, 0.0322], ["O", "2i", 0.3423, 0.2442, 0.9694], ["O", "2i", 0.33, 0.5709, 0.1087], ["O", "2i", 0.3714, 0.4574, 0.2836], ["O", "2i", 0.3766, 0.016, 0.5063], ["O", "2i", 0.3661, 0.7125, 0.3758], ["O", "2i", 0.3653, 0.8226, 0.6527], ["O", "2i", 0.3809, 0.4977, 0.8714], ["O", "2i", 0.3977, 0.2693, 0.3717], ["O", "2i", 0.411, 0.8215, 0.0353]], "relaxed_in": "r²SCAN+U (U = 1.7 eV on Mn)", "starting_structure": "a calculated one from the Materials Project"}, "values": {"gap_slope_with_pressure_meV_per_GPa": -8.1, "gap_slope_with_log_volume_eV": 0.57, "least_direct_gap_slope_with_log_volume_eV": 0.63, "log_moment_slope_with_log_volume": 0.14, "hydrostatic_bulk_modulus_GPa": 70.6}, "ground_state": {"method": "r²SCAN+U", "program": "dft", "energy_above_hull_meV_per_atom": 21, "band_gap_eV": 0.92, "magnetic_order": "ferromagnetic", "kind_of_order_is_decided_in_this_method": false}, "notes_on_the_results": {"notes": ["With 2% less and more volume (steps of 0.02 in ln V), and the shape and atoms relaxed, in the same magnetic order, the pressure changes by +1.51 and −1.31 GPa, which is a bulk modulus of 70.6 GPa. Each 1% of volume changes a by 0.30%, b by 0.46% and c by 0.34%, and the angles too.", "The r²SCAN+U gap changes by −15 meV when squeezed and by +8 meV when stretched, so dE/d ln V is 0.57 eV and dE/dP is −8.1 meV per GPa. The two sides differ, so that slope is rough.", "The least direct gap changes by −17 meV when squeezed and by +9 meV when stretched, so its dE/d ln V is 0.63 eV and its dE/dP is −8.9 meV per GPa. The two sides differ, so that slope is rough.", "The integral of the spin density's size, which is 0.46 μB per atom, changes by −0.26% when squeezed and by +0.31% when stretched, so d ln m/d ln V is 0.14. The net moment doesn't change.", "A slope of under 1 eV in the volume is within the method's error, so even its sign is unsure.", "The remaining notes are on the crystal's structure and ground state.", "The magnetic order is undecided, since the lowest states are too close to rank with confidence.", "The gap depends on the order: in r²SCAN+U and on the same k-points, another state, with opposed spins and no net moment, has a gap that is 0.20 eV wider."]}, "run_times": {"this_property": ["r²SCAN+U relaxation in a fixed cell, 11 runs (70 atoms, 48 k-points, spin-polarised): from 4.2 min (5 steps) to 13 min (6 steps) on 16 vCPUs (Intel Xeon), summing to 87 min.", "r²SCAN+U single point with band energies, 3 runs (70 atoms, 48 k-points, spin-polarised): from 3.1 min to 5.1 min (both of those: bands at 71 k-points) on 16 vCPUs (Intel Xeon), summing to 12 min.", "Together these used 27 vCPU-hours."]}}